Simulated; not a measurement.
{"property": "how strain changes a hop's barrier", "host": "α-Al2O3", "formula": "Al2O3", "defect": "an interstitial Si", "symbol": "Si_i", "method": "Plane-wave PAW DFT, in a supercell of 190 sites with one k-point away from Γ, Gaussian smearing of 0.01 eV and no symmetry, at 0 K and without vibrations, dispersion or spin–orbit coupling. The starts are the lowest form and the highest saddle of the lowest path for long-range travel that a search with elastic bands had found in r²SCAN, without strain and with an older build. r²SCAN relaxed the atoms to 0.005 eV/Å without strain, and to 0.01 at each strain of the series. The saddle, to twice those forces, came from a minimum-mode search that tested its curvature and order once but not its ends, and was mostly followed by relaxations across that mode and our own Newton steps along it. HSE06 and PBEsol each moved the atoms again, without strain. Each method has its own lattice and elastic constants, and its cutoff's middle is 570 eV in r²SCAN, 510 eV in HSE06 and 510 eV in PBEsol. Each relaxed cell was searched for lower electronic states. A strained one starts from the unstrained structure and magnetic order, so another form may come lower under strain. Dipoles come from the stress less the perfect supercell's, averaged over the defect's own symmetry.", "known_error": "This kind missed its check against measurements. The main methods missed five measured migration volumes, all small, by 93% of their mean size on average. Only one was in a host with a gap, germanium, where r²SCAN has the right sign but over twice the size. No saddle's anisotropy was checked. A migration volume can depend on the supercell's size, mostly in oxides and Ge. In r²SCAN a larger supercell changed 13 of 77 migration volumes by over 10% and 0.5 Å³, with a median of 19% among those. Ten of them were among the 32 in oxides, and two among the five in Ge.", "definitions": "Strain and stress are positive in tension. The conventional cell's a lies along x and its b in the plane of x and y, and tensors are listed as xx, yy, zz, yz, xz and xy. The elastic dipole is minus the formation energy's slope in the strain, with the atoms' chemical potentials fixed. The relaxation volume is that energy's slope in the pressure, where 1 Å³ is 6.24 meV/GPa. It's the crystal's change of volume at a fixed number of sites. An atom's listed neighbours are only its nearest, and may leave out bonds that are over about a tenth longer. The barrier is the saddle's energy over the lowest form's, which needn't lie beside it, and leaves out the defect's formation. The migration dipole is the saddle's less the mean over the lowest form's orientations, and a positive migration volume means that pressure raises the barrier. Under biaxial strain the crystal is a film on the named plane with a free face, and under uniaxial stress a bar along the named direction with free sides, both by linear elasticity. Slopes are for the printed orientation under each equivalent plane or direction. The series takes at each sign the one that lowers the energy most, as if the defect could turn, and does so for the form and the saddle separately, so it gives the easiest copy of this hop, which needn't be enough for long-range travel. The barrier's slopes hold only while a strain splits the lowest form's orientations by less than kT.", "notes": ["This charge needn't be the stable one at a given Fermi level.", "The series changes the barrier by more than the margin at which the search met another saddle on this path and another path's top. No such rival was strained, so at the larger strains this needn't be the barrier to travel.", "Without strain, one such path runs only within one plane, or any equivalent one, and the search found none as low that spreads further."], "host_crystal": {"space_group": "R-3c", "a_b_c_Å": {"r²SCAN": [4.759, 4.759, 12.996], "HSE06": [4.753, 4.753, 12.98], "PBEsol": [4.774, 4.774, 13.014]}, "volume_per_atom_Å3": {"r²SCAN": 8.5, "HSE06": 8.46, "PBEsol": 8.56}, "bulk_modulus_GPa": {"r²SCAN": 255, "HSE06": 258, "PBEsol": 242}, "elastic_constants_in_r²SCAN_GPa": {"C11": 499, "C12": 162, "C13": 119, "C14": 22, "C24": -22, "C33": 503, "C44": 150, "C56": 22, "C66": 168}, "band_gap_eV": {"r²SCAN": 7.15, "HSE06": 8.17, "PBEsol": 6.04}, "gap_under_pressure_meV_per_GPa": {"r²SCAN": 49.6, "HSE06": 51.3, "PBEsol": 49.4}}, "lowest_form": {"charge": 0, "net_spin_μB": 0, "structure_in_r²SCAN": {"point_group_within_0.1_Å": "32", "in_words": "One Si lies between the sites, with 3 O at 1.83 Å and 2 Al at 2.18 Å. One Al lies between the sites, with 3 O at 1.79 Å and 1 Si at 2.18 Å. A second has the same distances. A site of Al, which in the perfect crystal has 6 neighbours at a mean 1.91 Å, is empty, with 3 O at 2.04 Å and 3 O at 2.26 Å from its middle. A second has the same distances. The host's other largest moves are O by 0.37 Å, O by 0.37 Å and O by 0.37 Å.", "nearest_atoms_Å": ["Al 0.00 0.00 -2.17", "Al 0.00 0.00 2.18", "Si 0.00 0.00 0.00", "O 0.99 -1.48 2.33", "O 0.78 1.60 2.33", "O 0.99 1.48 -2.33", "O -1.78 0.12 -2.33", "O -1.78 -0.12 2.33", "O 0.78 -1.60 -2.33", "O -0.92 -1.58 0.00", "O 1.83 0.00 0.00", "O -0.91 1.58 0.00"]}, "Bader_charges_and_volumes_in_r²SCAN": "Si +0.31 e and 11.9 Å³; Al +2.48 e and 3.6 Å³; Al +2.48 e and 3.6 Å³; the perfect host's Al +2.60 e and 3.1 Å³; the perfect host's O -1.73 e and 12.1 Å³", "elastic_dipole_eV": {"r²SCAN": [39.4, 39.4, 54.7, 0.0, 0.0, 0.0], "HSE06": [39.5, 39.5, 54.4, 0.0, 0.0, 0.0], "PBEsol": [37.6, 37.6, 50.4, 0.0, 0.0, 0.0]}, "relaxation_volume_Å3": {"r²SCAN": 28.1, "HSE06": 27.9, "PBEsol": 28.0}}, "saddle": {"charge": 0, "net_spin_μB": 0, "structure_in_r²SCAN": {"point_group_within_0.1_Å": "1", "in_words": "One Si lies between the sites, with 2 O at 1.72 to 1.79 Å, 1 Al at 2.17 Å and 3 Al at 2.34 to 2.42 Å. One O has 1 Si at 1.72 Å, 1 Al at 1.77 Å and 1 Al at 1.94 Å, and lies 0.64 Å from a site of O, which in the perfect crystal has 4 neighbours at a mean 1.91 Å. The host's other largest moves are O by 0.45 Å, Al by 0.42 Å, Al by 0.35 Å and O by 0.34 Å.", "nearest_atoms_Å": ["Si 0.40 0.57 -0.51", "O -0.40 -0.57 0.51", "Al -1.88 -0.25 -0.39", "O -0.96 1.08 -1.57", "Al 0.83 -1.56 1.64", "Al 1.03 1.44 1.37", "Al 0.91 -1.61 -1.18", "Al 1.15 1.04 -2.73", "O -0.13 2.83 0.48", "O 2.17 -0.37 -2.06"]}, "Bader_charges_and_volumes_in_r²SCAN": "Si +0.18 e and 12.5 Å³; O -1.72 e and 10.7 Å³", "elastic_dipole_eV": {"r²SCAN": [52.4, 34.9, 28.0, 12.1, -9.9, 3.6], "HSE06": [51.8, 34.7, 28.2, 12.0, -9.9, 3.6], "PBEsol": [47.9, 31.9, 26.7, 10.9, -8.8, 3.4]}, "relaxation_volume_Å3": {"r²SCAN": 23.9, "HSE06": 23.6, "PBEsol": 23.3}}, "hop": {"largest_moves_between_its_ends": "O by (0.1, 0.7, -0.3) Å", "barrier_eV": {"r²SCAN": 2.18, "HSE06": 2.15, "PBEsol": 1.8}, "migration_dipole_eV": {"r²SCAN": [13.0, -4.5, -26.7, 12.1, -9.9, 3.6], "HSE06": [12.2, -4.8, -26.2, 12.0, -9.9, 3.6], "PBEsol": [10.4, -5.7, -23.7, 10.9, -8.8, 3.4]}, "migration_volume_Å3": {"r²SCAN": -4.2, "HSE06": -4.3, "PBEsol": -4.6}, "slopes_of_the_barrier": {"meV_per_%_of_biaxial_strain": {"(0 0 1)": {"r²SCAN": -212, "HSE06": -201, "PBEsol": -166}}, "meV_per_%_of_strain_under_uniaxial_stress": {"[1 0 0]": {"r²SCAN": -165, "HSE06": -159, "PBEsol": -144}, "[0 1 0]": {"r²SCAN": 27, "HSE06": 30, "PBEsol": 36}, "[1 1 0]": {"r²SCAN": -86, "HSE06": -83, "PBEsol": -68}}}, "classical_rates_with_an_assumed_prefactor_of_1e13_per_s": {"at_400_°C": {"log10_of_hops_per_s": {"r²SCAN": -3.3, "HSE06": -3.1, "PBEsol": -0.5}, "factor_at_1_GPa_of_pressure": {"r²SCAN": 1.6, "HSE06": 1.6, "PBEsol": 1.6}, "range_of_the_methods_in_decades": 2.8}, "at_1000_°C": {"log10_of_hops_per_s": {"r²SCAN": 4.4, "HSE06": 4.5, "PBEsol": 5.9}, "factor_at_1_GPa_of_pressure": {"r²SCAN": 1.3, "HSE06": 1.3, "PBEsol": 1.3}, "range_of_the_methods_in_decades": 1.5}}}, "agreement_of_the_methods": "Each of the defect's volumes and slopes has 3 methods. Of the 7 that aren't close to zero, they agree on every sign, and their range is a median 13% of the largest size.", "series_in_r²SCAN": {"hydrostatic_pressure": {"volume_change_%": [-1.5, 0.0, 1.5], "pressure_GPa": [3.96, 0.0, -3.71], "lowest_form": {"change_in_formation_energy_meV": [680, 0, -666], "mean_distance_from_Si_to_its_3_nearest_O_Å": [1.821, 1.829, 1.837]}, "saddle": {"change_in_formation_energy_meV": [575, 0, -569], "mean_distance_from_Si_to_its_2_nearest_O_Å": [1.755, 1.756, 1.755]}, "barrier_eV": [2.073, 2.177, 2.275]}, "biaxial_strain_on_(0 0 1)": {"strain_%": [-2.0, -1.0, 0.0, 1.0, 2.0], "stress_GPa": [-12.97, -6.27, 0.0, 5.85, 11.31], "volume_change_per_unit_strain": 1.53, "lowest_form": {"change_in_formation_energy_meV": [1091, 538, 0, -522, -1027], "mean_distance_from_Si_to_its_3_nearest_O_Å": [1.795, 1.812, 1.829, 1.846, 1.862]}, "saddle": {"change_in_formation_energy_meV": [1490, 744, 0, -739, -1473], "mean_distance_from_Si_to_its_2_nearest_O_Å": [1.775, 1.764, 1.756, 1.749, 1.744]}, "barrier_eV": [2.576, 2.383, 2.177, 1.961, 1.732]}, "uniaxial_stress_along_[1 0 0]_unless_another_is_named": {"strain_%": [-1.0, 0.0, 1.0], "stress_GPa": [-4.31, 0.0, 4.23], "volume_change_per_unit_strain": 0.54, "lowest_form": {"change_in_formation_energy_meV": [186, 0, -187], "mean_distance_from_Si_to_its_3_nearest_O_Å": [1.823, 1.829, 1.835]}, "saddle": {"direction": ["[0 1 0]", null, "[1 0 0]"], "change_in_formation_energy_meV": [161, 0, -356], "mean_distance_from_Si_to_its_2_nearest_O_Å": [1.756, 1.756, 1.753]}, "barrier_eV": [2.152, 2.177, 2.009]}}, "run_times": ["r²SCAN relaxation and search for lower states of the perfect supercell, in the DFT code (190 atoms): 118 s on 8 vCPUs (AMD EPYC).", "r²SCAN relaxation and search for lower states, in the DFT code (191 atoms): 207 s on 8 vCPUs (Intel Xeon).", "r²SCAN relaxations and searches for lower states under strain of the perfect supercell, in the DFT code, 4 runs (190 atoms): 194 to 291 s each on 8 vCPUs (AMD EPYC).", "r²SCAN relaxations and searches for lower states under strain, in the DFT code (191 atoms): 1,757 s on 8 vCPUs (Intel Xeon).", "r²SCAN saddle search and search for lower states, in the DFT code (191 atoms): 1,644 s on 8 vCPUs (Intel Xeon).", "r²SCAN saddle searches and searches for lower states under strain, in the DFT code (191 atoms): 5,157 s on 8 vCPUs (Intel Xeon).", "HSE06 relaxation and search for lower states of the perfect supercell, in the DFT code (190 atoms): 35 s on one H200.", "HSE06 relaxation and search for lower states, in the DFT code (191 atoms): 1,559 s on 8 vCPUs (Intel Xeon).", "HSE06 saddle search and search for lower states, in the DFT code (191 atoms): 3,048 s on 8 vCPUs (Intel Xeon).", "PBEsol relaxation and search for lower states of the perfect supercell, in the DFT code (190 atoms): 55 s on 8 vCPUs (AMD EPYC).", "PBEsol relaxation and search for lower states, in the DFT code (191 atoms): 68 s on 8 vCPUs (AMD EPYC).", "PBEsol saddle search and search for lower states, in the DFT code (191 atoms): 77 s on 8 vCPUs (AMD EPYC)."]}